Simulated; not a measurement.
{"series": "Core levels of the products of the adsorption of chlorinating gases on bare GaAs(110)", "what_changes": "the gas", "about": "These values are gathered from the members' own records, and the series may have further members that aren't given here. A pair of members is compared in the methods that have both. The methods disagree on it if two put it in opposite orders, each by more than any stated margin, and it's otherwise too close to tell if one is within that margin. Signs are counted likewise. A percentage is null where the mean size is within the margin. Agreement between methods doesn't show that they're right.", "quantities": [{"quantity": "Cl 2p3/2 binding energy from the clean face's vacuum level, in eV", "methods_and_checks": ["Plane-wave PAW DFT in VASP 6.6.1, as the difference of total energies with and without a core hole, corrected on a surface for the hole's periodic images. Each functional takes the same structure, which r²SCAN+rVV10 in our DFT code relaxed, mostly from a learned potential's proposal. Each element's binding energies are tied to one measured line, so the functionals' agreement on their size shows little, and it's their changes between members that test them. The runs have a frozen core, and on our test molecules r²SCAN's 2p shifts of Al, Si, P and S were on average 6 to 7% larger than all-electron PySCF's, by up to 0.6 eV, and some metals' were off by as large a share or more. A small shift whose initial- and final-state parts nearly cancel can be off by a larger one. A member with unlike atoms of an element gives the sort that its note names. Unless the quantity names an element, that atom can be of another element from one member to the next, as the one that binds comes first. Outside metals each face has its own zero, its vacuum level, so a change of binding energy between faces includes that of their potentials, and spectra wouldn't show it as it stands. Members can differ in their site and coverage, and their own records have the known errors."], "members": [{"member": "HCl", "note": "2p3/2 of Cl, bonded to Ga of the surface; its sort is unchecked against measurements", "r²SCAN": 202.64, "HSE06": 202.59, "PBEsol": 202.69}, {"member": "Cl2", "note": "2p3/2 of Cl, bonded to As of the surface; its sort is unchecked against measurements", "r²SCAN": 203.68, "HSE06": 203.67, "PBEsol": 203.61}], "agreement": {"margin": 0.1, "all methods": {"on_each_member's_sign": {"agree": 2, "disagree": 0}, "on_each_pair's_order": {"agree": 1, "disagree": 0}}, "HSE06 against r²SCAN": {"on_each_member's_sign": {"agree": 2, "disagree": 0}, "on_each_pair's_order": {"agree": 1, "disagree": 0}, "mean_difference": -0.03, "mean_absolute_difference_as_percent_of_the_mean_size": 0.0, "mean_absolute_difference_in_changes_between_members_as_percent_of_their_mean_size": 3.8}, "PBEsol against r²SCAN": {"on_each_member's_sign": {"agree": 2, "disagree": 0}, "on_each_pair's_order": {"agree": 1, "disagree": 0}, "mean_difference": -0.01, "mean_absolute_difference_as_percent_of_the_mean_size": 0.0, "mean_absolute_difference_in_changes_between_members_as_percent_of_their_mean_size": 11.5}}}, {"quantity": "shift of the named atom's line from the free molecule's, in eV", "methods_and_checks": ["Plane-wave PAW DFT in VASP 6.6.1, as the difference of total energies with and without a core hole, corrected on a surface for the hole's periodic images. Each functional takes the same structure, which r²SCAN+rVV10 in our DFT code relaxed, mostly from a learned potential's proposal. Each element's binding energies are tied to one measured line, so the functionals' agreement on their size shows little, and it's their changes between members that test them. The runs have a frozen core, and on our test molecules r²SCAN's 2p shifts of Al, Si, P and S were on average 6 to 7% larger than all-electron PySCF's, by up to 0.6 eV, and some metals' were off by as large a share or more. A small shift whose initial- and final-state parts nearly cancel can be off by a larger one. A member with unlike atoms of an element gives the sort that its note names. Unless the quantity names an element, that atom can be of another element from one member to the next, as the one that binds comes first. Outside metals each face has its own zero, its vacuum level, so a change of binding energy between faces includes that of their potentials, and spectra wouldn't show it as it stands. Members can differ in their site and coverage, and their own records have the known errors."], "members": [{"member": "HCl", "note": "2p3/2 of Cl, bonded to Ga of the surface; counted from free HCl's Cl bonded to H; its sort is unchecked against measurements", "r²SCAN": -4.75, "HSE06": -4.8, "PBEsol": -4.7}, {"member": "Cl2", "note": "2p3/2 of Cl, bonded to As of the surface; counted from free Cl2's Cl bonded to Cl; its sort is unchecked against measurements", "r²SCAN": -4.24, "HSE06": -4.23, "PBEsol": -4.3}], "agreement": {"margin": 0.1, "all methods": {"on_each_member's_sign": {"agree": 2, "disagree": 0}, "on_each_pair's_order": {"agree": 1, "disagree": 0}}, "HSE06 against r²SCAN": {"on_each_member's_sign": {"agree": 2, "disagree": 0}, "on_each_pair's_order": {"agree": 1, "disagree": 0}, "mean_difference": -0.02, "mean_absolute_difference_as_percent_of_the_mean_size": 0.7, "mean_absolute_difference_in_changes_between_members_as_percent_of_their_mean_size": 11.8}, "PBEsol against r²SCAN": {"on_each_member's_sign": {"agree": 2, "disagree": 0}, "on_each_pair's_order": {"agree": 1, "disagree": 0}, "mean_difference": -0.005, "mean_absolute_difference_as_percent_of_the_mean_size": 1.2, "mean_absolute_difference_in_changes_between_members_as_percent_of_their_mean_size": 21.6}}}, {"quantity": "shift from the substrate's own line, of a surface atom that the species has changed, in eV", "methods_and_checks": ["Plane-wave PAW DFT in VASP 6.6.1, as the difference of total energies with and without a core hole, corrected on a surface for the hole's periodic images. Each functional takes the same structure, which r²SCAN+rVV10 in our DFT code relaxed, mostly from a learned potential's proposal. Each element's binding energies are tied to one measured line, so the functionals' agreement on their size shows little, and it's their changes between members that test them. The runs have a frozen core, and on our test molecules r²SCAN's 2p shifts of Al, Si, P and S were on average 6 to 7% larger than all-electron PySCF's, by up to 0.6 eV, and some metals' were off by as large a share or more. A small shift whose initial- and final-state parts nearly cancel can be off by a larger one. A member with unlike atoms of an element gives the sort that its note names. Unless the quantity names an element, that atom can be of another element from one member to the next, as the one that binds comes first. Outside metals each face has its own zero, its vacuum level, so a change of binding energy between faces includes that of their potentials, and spectra wouldn't show it as it stands. Members can differ in their site and coverage, and their own records have the known errors."], "members": [{"member": "HCl", "note": "2p3/2 of surface Ga bonded to 3 As, and to Cl of the species; its sort is unchecked against measurements", "r²SCAN": -0.26, "HSE06": -0.26, "PBEsol": -0.23}, {"member": "Cl2", "note": "2p3/2 of surface Ga bonded to 3 As, and to Cl of the species; its sort is unchecked against measurements", "r²SCAN": 0.14, "HSE06": 0.15, "PBEsol": 0.14}], "agreement": {"margin": 0.1, "all methods": {"on_each_member's_sign": {"agree": 2, "disagree": 0}, "on_each_pair's_order": {"agree": 1, "disagree": 0}}, "HSE06 against r²SCAN": {"on_each_member's_sign": {"agree": 2, "disagree": 0}, "on_each_pair's_order": {"agree": 1, "disagree": 0}, "mean_difference": 0.005, "mean_absolute_difference_as_percent_of_the_mean_size": 2.5, "mean_absolute_difference_in_changes_between_members_as_percent_of_their_mean_size": 2.5}, "PBEsol against r²SCAN": {"on_each_member's_sign": {"agree": 2, "disagree": 0}, "on_each_pair's_order": {"agree": 1, "disagree": 0}, "mean_difference": 0.015, "mean_absolute_difference_as_percent_of_the_mean_size": 7.5, "mean_absolute_difference_in_changes_between_members_as_percent_of_their_mean_size": 7.5}}}]}